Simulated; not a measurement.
{"formula": "Pd2CuAu", "space_group": "P4/mmm", "property": "Bader charges", "method": {"name": "r²SCAN, with Bader's analysis of the density", "program": "our DFT code", "known_error": "In our tests on over 100 crystals, our DFT code's and VASP's mean charges of an element differed by 0.01 e in the median, and by about 0.3 e at most, in perchlorates, where our DFT code's match a calculation with all the electrons."}, "notes": ["A Bader charge is not an oxidation state: in a salt it's usually smaller, and in an alloy it also counts how the atoms share the space.", "Our own script averages the atoms' charges, and gives any maximum of the density on a bond between two like atoms of a non-metal or metalloid to those atoms.", "Electrons between the atoms, as in an electride, count as an atom's unless the density has a maximum there.", "The values leave out spin–orbit coupling."], "values": {"mean_charges_e": {"Pd": -0.1, "Cu": 0.27, "Au": -0.08}, "mean_basin_volumes_Å3": {"Pd": 15.3, "Cu": 10.9, "Au": 17.2}}, "structure": {"cell": {"a": 2.828, "c": 7.356}, "sites": [["Pd", "2g", 0, 0, 0.2241], ["Cu", "1c", 0.5, 0.5, 0], ["Au", "1d", 0.5, 0.5, 0.5]], "relaxed_in": "r²SCAN", "starting_structure": "a calculated one from the Alexandria database"}, "ground_state": {"method": "r²SCAN", "program": "our DFT code", "energy_above_hull_meV_per_atom": 12, "magnetic_order": "none"}, "run_times": {"this_property": ["Our DFT code, r²SCAN single point with Bader charges (4 atoms, 3,468 k-points): 19 s on 4 vCPUs (AMD EPYC)."]}}